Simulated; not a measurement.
{"formula": "CsInGa2Cl8", "space_group": "P-3", "property": "orbital make-up of the electronic states", "method": {"name": "r²SCAN+rVV10, with Löwdin's projections of the states", "program": "our DFT code", "known_error": "In our tests on 61 crystals, our DFT code and VASP agreed within 0.05 eV on a centre and 1 point on a share nine times in ten, but another choice of orbitals often changes a share by 10 to 60% of itself, and typically moves a centre by 0.1 eV, or by 0.3 for an early metal's d and 0.7 for a metal's p."}, "notes": ["Our DFT code projects the states on free atoms' orbitals, made orthogonal by Löwdin's method, and our own script averages over energy, so counts and shares are approximate.", "A shell's centre is the mean energy of the middle 80% of its filled states, over all its element's atoms, and its marks are the means around their 10% and 90% points. Its count includes its share of the bonds, so a formally empty shell has one too.", "Energies are from the valence-band top, and states are counted down to −17 eV. A shell may have gaps between its marks, so its centre is a mean and needn't be a level. Weight in a distant band can pull a mark far out, and the centre too.", "The shares of the highest filled and the lowest empty state are means over any states that are degenerate with them. Those within 0.3 eV can differ, since a flatter band nearby can outweigh that state.", "The rest of the states lies in shells that aren't named, such as most elements' outer s, or in no orbital, as between the atoms. Most metals' empty p shells aren't projected on, so their neighbours' counts and shares take in part of that weight.", "The empty d shell of Cs isn't projected on, so the other atoms' shares take in part of that weight.", "These states are calculated without spin–orbit coupling, which would split Cs 5p and In 5p.", "The remaining notes are on the crystal's structure and ground state.", "The gap of a halide in r²SCAN+rVV10 is typically 25 to 35% too narrow, by our tests."], "values": {"filled_shells": {"Cs 5p": {"electrons_per_atom": 6.0, "centre_eV": -6.94, "lower_mark_eV": -7.0, "upper_mark_eV": -6.8}, "In 5s": {"electrons_per_atom": 2.0, "centre_eV": -1.55, "lower_mark_eV": -4.3, "upper_mark_eV": 0.0}, "In 5p": {"electrons_per_atom": 0.7, "centre_eV": null, "lower_mark_eV": null, "upper_mark_eV": -1.9}, "Ga 4s": {"electrons_per_atom": 0.9, "centre_eV": -8.64, "lower_mark_eV": -15.5, "upper_mark_eV": -6.1}, "Ga 4p": {"electrons_per_atom": 1.5, "centre_eV": null, "lower_mark_eV": null, "upper_mark_eV": -3.0}, "Cl 3p": {"electrons_per_atom": 5.4, "centre_eV": -2.44, "lower_mark_eV": -4.5, "upper_mark_eV": -1.5}}, "shares_within_0.3_eV_of_the_valence_band_top_percent": {"In 5s": 53, "Cl 3p": 43, "Ga 4p": 1, "the rest": 2}, "shares_within_0.3_eV_of_the_conduction_band_bottom_percent": {"In 5p": 34, "Ga 4s": 29, "Cl 3p": 21, "Ga 4p": 1, "the rest": 15}, "shares_of_the_highest_filled_state_percent": {"In 5s": 51, "Cl 3p": 46, "Ga 4s": 1, "Ga 4p": 1, "the rest": 2}, "shares_of_the_lowest_empty_state_percent": {"Ga 4s": 29, "In 5p": 27, "Cl 3p": 19, "the rest": 24}}, "structure": {"cell": {"a": 6.454, "c": 10.32}, "sites": [["Cs", "1a", 0, 0, 0], ["In", "1b", 0, 0, 0.5], ["Ga", "2d", "1/3", "2/3", 0.2213], ["Cl", "2d", "1/3", "2/3", 0.0099], ["Cl", "6g", 0.0042, 0.3546, 0.2886]], "relaxed_in": "r²SCAN+rVV10", "starting_structure": "a calculated one from the Alexandria database"}, "ground_state": {"method": "r²SCAN+rVV10", "program": "our DFT code", "energy_above_hull_meV_per_atom": 21, "magnetic_order": "none"}, "notes_on_the_results": {"notes": ["Part of In 5p lies far down, among the s bands, which pull its lower mark down to −15.2 eV, and can pull its centre too, which comes out at −4.91 eV, so neither is given as a value.", "Part of Ga 4p lies far down, among the s bands, which pull its lower mark down to −15.5 eV, and can pull its centre too, which comes out at −7.77 eV, so neither is given as a value.", "The highest energy at which Cs 5p holds most of the states is −6.85 eV, and the next band begins 0.55 eV above that."]}, "run_times": {"this_property": ["Our DFT code, r²SCAN+rVV10 single point with density of states (12 atoms, 75 k-points, 600-point k-mesh for the density of states): 24 s on 16 vCPUs (Intel Xeon)."]}}